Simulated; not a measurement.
{"formula": "C4H20MnN4Te2", "space_group": "C2/c", "property": "orbital make-up of the electronic states", "method": {"name": "r²SCAN+rVV10, with Löwdin's projections of the states", "program": "our DFT code", "known_error": "In our tests on 61 crystals, our DFT code and VASP agreed within 0.05 eV on a centre and 1 point on a share nine times in ten, but another choice of orbitals often changes a share by 10 to 60% of itself, and typically moves a centre by 0.1 eV, or by 0.3 for an early metal's d and 0.7 for a metal's p."}, "notes": ["Our DFT code projects the states on free atoms' orbitals, made orthogonal by Löwdin's method, and our own script averages over energy, so counts and shares are approximate.", "A shell's centre is the mean energy of the middle 80% of its filled states, over all its element's atoms, and its marks are the means around their 10% and 90% points. Its count includes its share of the bonds, so a formally empty shell has one too.", "What a shell has below the lowest energy that is counted, as in the 2s bands of N, O and F, is left out, so its count can be short.", "Energies are from the valence-band top, and states are counted down to −12 eV, or −17 for Te 5s. A shell may have gaps between its marks, so its centre is a mean and needn't be a level. Weight in a distant band can pull a mark far out, and the centre too.", "The shares of the highest filled and the lowest empty state are means over any states that are degenerate with them. Those within 0.3 eV can differ, since a flatter band nearby can outweigh that state.", "The rest of the states lies in shells that aren't named, such as most elements' outer s, or in no orbital, as between the atoms. Most metals' empty p shells aren't projected on, so their neighbours' counts and shares take in part of that weight.", "These states are calculated without spin–orbit coupling, which would split Te 5p.", "The remaining notes are on the crystal's structure and ground state.", "Without a U, the gap in r²SCAN+rVV10 of a compound with moments on an open d shell can be several times too narrow.", "r²SCAN+rVV10 can choose the wrong magnetic order, or give one to a crystal that really has none."], "values": {"filled_shells": {"N 2p": {"electrons_per_atom": 3.9, "centre_eV": -6.63, "lower_mark_eV": -9.4, "upper_mark_eV": -3.2}, "H 1s": {"electrons_per_atom": 0.5, "centre_eV": -6.91, "lower_mark_eV": -9.4, "upper_mark_eV": -4.3}, "Mn 3d": {"electrons_per_atom": 5.2, "centre_eV": -2.58, "lower_mark_eV": -4.2, "upper_mark_eV": -0.5}, "C 2p": {"electrons_per_atom": 3.1, "centre_eV": -6.96, "lower_mark_eV": -8.8, "upper_mark_eV": -5.1}, "Te 5s": {"electrons_per_atom": 1.9, "centre_eV": -10.61, "lower_mark_eV": -11.9, "upper_mark_eV": -8.3}, "Te 5p": {"electrons_per_atom": 4.7, "centre_eV": -1.95, "lower_mark_eV": -3.9, "upper_mark_eV": -0.5}}, "shares_within_0.3_eV_of_the_valence_band_top_percent": {"Te 5p": 55, "Mn 3d": 25, "N 2p": 12, "H 1s": 2, "C 2p": 1, "the rest": 4}, "shares_within_0.3_eV_of_the_conduction_band_bottom_percent": {"Te 5p": 76, "Te 5s": 5, "Mn 3d": 4, "H 1s": 4, "C 2p": 2, "N 2p": 1, "the rest": 8}, "shares_of_the_highest_filled_state_percent": {"Te 5p": 67, "Mn 3d": 19, "N 2p": 8, "H 1s": 1, "C 2p": 1, "the rest": 3}, "shares_of_the_lowest_empty_state_percent": {"Te 5p": 71, "Mn 3d": 7, "H 1s": 5, "Te 5s": 5, "C 2p": 3, "N 2p": 1, "the rest": 9}}, "structure": {"cell": {"a": 17.486, "b": 6.2, "c": 11.919, "beta": 109.7}, "sites": [["N", "8f", 0.0644, 0.2031, 0.4008], ["N", "8f", 0.106, 0.2377, 0.0497], ["H", "8f", 0.0333, 0.3439, 0.3727], ["H", "8f", 0.0585, 0.1161, 0.3253], ["H", "8f", 0.0802, 0.3783, 0.0643], ["H", "8f", 0.1159, 0.259, 0.9706], ["H", "8f", 0.1639, 0.2978, 0.5506], ["H", "8f", 0.1714, 0.3805, 0.4118], ["H", "8f", 0.1733, 0.2064, 0.2316], ["H", "8f", 0.1859, 0.1055, 0.4559], ["H", "8f", 0.2133, 0.0625, 0.1366], ["H", "8f", 0.2265, 0.3455, 0.1504], ["Mn", "4a", 0, 0, 0], ["C", "8f", 0.1512, 0.2509, 0.4577], ["C", "8f", 0.1843, 0.2131, 0.1469], ["Te", "8f", 0.0692, 0.2737, 0.7178]], "relaxed_in": "r²SCAN+rVV10", "starting_structure": "a calculated one from the Materials Project"}, "ground_state": {"method": "r²SCAN+rVV10", "program": "our DFT code", "energy_above_hull_meV_per_atom": 59, "magnetic_order": "antiferromagnetic"}, "run_times": {"this_property": ["Our DFT code, r²SCAN+rVV10 single point with density of states (62 atoms, 75 k-points, 500-point k-mesh for the density of states, spin-polarised): 6.9 min on 16 vCPUs (AMD EPYC)."]}}